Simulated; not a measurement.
{"formula": "Eu3Cu2Zn2P4", "space_group": "P-3m1", "property": "surface energy and work function", "of": {"face": "(0 0 0 1)", "termination": "Zn, with P at 0.67 Å beneath it as cut"}, "method": {"name": "r²SCAN on a slab", "program": "dft", "known_error": "In our r²SCAN tests on four faces of Fe and Ni, work functions were 0.25 to 1.0 eV too low, and Fe's mean surface energy matched measurement; other magnets' are untested."}, "notes": ["The slab was started in the crystal's magnetic order, and no other was tried at the face.", "The surface stress is rough: in our test on one face of a metal, it went from 0.8 to 1.9 N/m with the mesh and the thickness.", "The moments are sizes, for each element's outermost atoms, however deep those lie. Each is within a sphere whose radius is about 0.4 of its atom's shortest bond, so a change in that bond at the face changes the value by that alone.", "The cut breaks 21.2 Zn–Zn (2.97 Å) and 14.1 Zn–P (2.51 Å) bonds per nm², for the two new faces together.", "The slab is bare and stoichiometric. A learned potential (PET-OMat) chose its cut and starting positions, from which r²SCAN relaxed it. A reconstruction may have been missed, and no other thickness was tried.", "The remaining notes are on the crystal's structure and ground state.", "r²SCAN puts Eu's filled 4f levels too high, which narrows the gap of a compound of divalent Eu or closes it, and its volume can be 5% too small.", "r²SCAN can choose the wrong magnetic order in a metal."], "caution": "The crystal's structure or ground state is in some doubt; see the notes after the results.", "values": {"surface_energy_J_per_m2": 0.61, "work_function_eV": 3.9, "tensile_surface_stress_averaged_over_directions_N_per_m": 0.9, "outer_atoms_move_out_from_slab_middle_A": {"Zn": -0.21}, "moment_within_spheres_of_topmost_atoms_μB": {"Eu": 6.79}, "their_moment_within_spheres_in_the_crystal_μB": {"Eu": 6.77}}, "structure": {"cell": {"a": 4.045, "c": 15.14}, "sites": [["Eu", "1a", 0, 0, 0], ["Eu", "2c", 0, 0, 0.2715], ["Cu", "2d", "1/3", "2/3", 0.1361], ["Zn", "2d", "1/3", "2/3", 0.5608], ["P", "2d", "1/3", "2/3", 0.3947], ["P", "2d", "1/3", "2/3", 0.8637]], "relaxed_in": "r²SCAN", "starting_structure": "a measured one from the Crystallography Open Database", "slab": {"atoms": 11, "thickness_A": 15.1, "surface_cell": {"a": 4.04, "b": 4.04, "gamma": 120.0}}}, "ground_state": {"method": "r²SCAN", "program": "dft", "energy_above_hull_meV_per_atom": 0, "magnetic_order": "ferromagnetic", "kind_of_order_is_decided_in_this_method": false}, "notes_on_the_results": {"notes": ["The remaining notes are on the crystal's structure and ground state.", "Its volume ends 5% smaller than in the measured structure from which it began, which is beyond the usual error.", "The magnetic order is undecided, since the lowest states are too close to rank with confidence."]}, "run_times": {"this_property": ["The learned potential PET-OMat, first guess at the structure, which DFT may not use (11 atoms): 9 s on 4 vCPUs (AMD EPYC).", "The learned potential PET-OMat, screening and relaxations of candidate slabs, 3 runs (at most 96 atoms): from 63 s (1 face) to 3.3 min (13 faces) on 16 vCPUs (AMD EPYC), summing to 5.4 min.", "r²SCAN relaxation in a fixed cell, 3 runs (spin-polarised, cell with vacuum): from 13 s (11 atoms, 81 k-points, 4 steps) to 6.0 min (66 atoms, 15 k-points, 5 steps) on 16 vCPUs (AMD EPYC), summing to 9.5 min.", "r²SCAN single point, 6 runs (spin-polarised): from 15 s (11 atoms, 196 k-points, cell with vacuum) to 5.9 min (66 atoms, 28 k-points, cell with vacuum) on 16 vCPUs (AMD EPYC), summing to 15 min.", "Together these used 7.9 vCPU-hours.", "These runs were for 3 cuts of its faces together."]}}